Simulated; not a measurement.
{"formula": "Na2SrAg2As2", "space_group": "R-3m", "property": "relaxed structure and formation energy", "method": {"name": "r²SCAN", "program": "dft", "known_error": "On compounds other than oxides and halides in our tests, it missed measured formation enthalpies by 0.06 eV per atom and volumes by 1.6% on average. Its competing phases and elements may have used any of our builds. Put on one zero, their energies agreed within 0.13 meV per atom in nine of ten, but about one magnetic run in fifty ended in another state."}, "notes": ["A learned potential took the relaxation's first steps, and DFT finished it. No distortion of lower symmetry was looked for, except any that an order of spins or orbitals brings, so the crystal may be unstable against one.", "The hull is built from a list of measured and predicted phases of these elements, in the same method. Most of those were relaxed by a learned potential and then loosely by DFT, which in a few left the potential's cell as it was.", "In our tests the cohesive energies of 22 transition metals missed by 0.4 eV per atom on average, and a compound carries its elements' errors in proportion.", "Our list of phases has no other structure of this formula, so none was compared."], "caution": "Some of these results are doubtful; see the notes after them.", "values": {"formation_energy_eV_per_atom": -0.633, "energy_above_hull_meV_per_atom": 32, "cohesive_energy_eV_per_atom": 2.84, "band_gap_eV": 0.0, "states_at_fermi_level_per_eV_per_atom": 0.005, "unenhanced_sommerfeld_coefficient_mJ_per_K2_per_mol_of_atoms": 0.012, "density_g_per_cm3": 5.16, "volume_Å3_per_atom": 22.97, "magnetic_order": "none", "dimensions_of_bonding": 3, "is_polar": false, "nearest_neighbours_Å": {"Ag–As": 2.66, "Na–Ag": 3.03, "Sr–As": 3.36}, "neighbours": {"Na": "3 Ag at 3.03 Å, 4 As (3 at 3.07 and 1 at 3.11 Å), 3 Na at 3.09 Å and 1 Sr at 3.60 Å [NaAs₄ tetrahedron, angles 97 to 120°]", "Sr": "6 As at 3.36 Å, 6 Ag at 3.41 Å and 2 Na at 3.60 Å [SrAs₆ octahedron, angles 86 to 94°]", "Ag": "3 As at 2.66 Å, 3 Na at 3.03 Å and 3 Sr at 3.41 Å", "As": "3 Ag at 2.66 Å, 4 Na (3 at 3.07 and 1 at 3.11 Å) and 3 Sr at 3.36 Å"}, "lowest_mixture_of_other_formulas": [{"formula": "Na2AgAs", "space_group": "Cmcm", "share_of_atoms": 0.571, "formation_energy_eV_per_atom": -0.473, "structure_is_from": "the Materials Project"}, {"formula": "SrAgAs", "space_group": "P6_3/mmc", "share_of_atoms": 0.429, "formation_energy_eV_per_atom": -0.923, "structure_is_from": "the Materials Project"}], "energy_above_that_mixture_meV_per_atom": 32}, "structure": {"cell": {"a": 4.603, "c": 26.288}, "sites": [["Na", "6c", 0, 0, 0.1368], ["Sr", "3a", 0, 0, 0], ["Ag", "6c", 0, 0, 0.4147], ["As", "6c", 0, 0, 0.2552]], "relaxed_in": "r²SCAN", "before_relaxation": {"source": "a calculated one from the Alexandria database", "space_group": "R-3m", "cell": {"a": 4.647, "c": 26.576}, "sites": [["Na", "6c", 0, 0, 0.1372], ["Sr", "3a", 0, 0, 0], ["Ag", "6c", 0, 0, 0.4145], ["As", "6c", 0, 0, 0.2557]]}}, "notes_on_the_results": {"notes": ["The states at the Fermi level are averaged over about 0.1 eV. The mesh of k-points doesn't resolve so few, so they and the Sommerfeld coefficient are only rough.", "Through its 4 As, Na shares a face with 1 Sr, edges with 3 Na and 3 Ag, and corners with 6 Na (Na–As–Na 97°), 9 Sr and 6 Ag. Through its 6 As, Sr shares faces with 2 Na, edges with 6 Sr and 6 Ag, and corners with 18 Na and 6 Ag. Through its 3 As, Ag shares edges with 3 Na and 3 Sr, and corners with 6 Na, 3 Sr and 6 Ag (Ag–As–Ag 120°).", "The formation energy is relative to bcc Na, fcc Sr (ferromagnetic in r²SCAN, unlike the real metal; the moments lower that metal by about 8 meV per Sr atom), fcc Ag and black As (not its usual form).", "No moments survive from a start with parallel spins.", "Any gap is under 0.05 eV, as the valence and conduction bands touch or nearly do.", "Its bands, in r²SCAN, touch or overlap only slightly, and that functional can close a real gap."]}, "run_times": {"relaxation_and_ground_state": ["The learned potential PET-MAD, first guess at the structure, which DFT may not use (7 atoms): 13 s on 4 vCPUs (Intel Xeon).", "r²SCAN single point, 4 runs (7 atoms): from 8 s (242 k-points, light settings) to 13 s (578 k-points) on 4 vCPUs (Intel Xeon), summing to 41 s.", "r²SCAN relaxation (7 atoms, 256 k-points, 4 steps): 23 s on 4 vCPUs (Intel Xeon).", "r²SCAN single point with band energies, 2 runs (7 atoms, 338 k-points): 12 s (bands at 14 k-points) and 26 s (bands at 154 k-points) on 4 vCPUs (Intel Xeon).", "r²SCAN single point with band energies (7 atoms, 338 k-points, bands at 522 k-points): 21 s on 16 vCPUs (Intel Xeon).", "Together these used 13 vCPU-minutes."]}}